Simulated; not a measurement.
{"formula": "K2CdPH", "space_group": "P2_1/m", "property": "electric field gradients and quadrupole couplings", "method": {"name": "r²SCAN", "program": "dft", "known_error": "In our tests on 74 crystals, 83 quadrupole couplings of various elements lay typically 10% from the measured ones, and within 25% four times in five, though small ones can be far off."}, "notes": ["The gradients are for atoms at rest. Vzz is the tensor's principal value of largest size. A coupling is the size of eQVzz/h, for the isotope's tabulated quadrupole moment Q (Stone, IAEA, INDC(NDS)-0833, 2021). A site's number counts its element's sites in the structure's order.", "Our tests had no ²H.", "The remaining notes are on the crystal's structure and ground state.", "The gap in r²SCAN is typically 20 to 30% too narrow, by our tests."], "values": {"sites": {"K1": {"Vzz_1e21_V_per_m2": 1.56, "asymmetry": 0.78, "Vzz_axis": "along c", "isotope": "39K", "quadrupole_coupling_size_MHz": 2.27, "highest_NQR_line_MHz": 1.24}, "K2": {"Vzz_1e21_V_per_m2": 1.16, "asymmetry": 0.74, "Vzz_axis": "towards a neighbouring H", "isotope": "39K", "quadrupole_coupling_size_MHz": 1.69, "highest_NQR_line_MHz": 0.917}, "Cd": {"Vzz_1e21_V_per_m2": 5.44, "asymmetry": 0.76}, "P": {"Vzz_1e21_V_per_m2": -2.9, "asymmetry": 0.71}, "H": {"Vzz_1e21_V_per_m2": 0.27, "asymmetry": 0.11, "isotope": "2H", "quadrupole_coupling_size_MHz": 0.019, "highest_NQR_line_MHz": 0.015}}}, "structure": {"cell": {"a": 7.228, "b": 4.438, "c": 7.92, "beta": 107.62}, "sites": [["K", "2e", 0.1075, 0.25, 0.368], ["K", "2e", 0.2686, 0.25, 0.9543], ["Cd", "2e", 0.5612, 0.25, 0.6622], ["P", "2e", 0.6353, 0.25, 0.3341], ["H", "2e", 0.8217, 0.25, 0.8355]], "relaxed_in": "r²SCAN", "starting_structure": "a calculated one from the Alexandria database"}, "ground_state": {"method": "r²SCAN", "program": "dft", "energy_above_hull_meV_per_atom": 2, "magnetic_order": "none"}, "run_times": {"this_property": ["r²SCAN single point with electric field gradients (10 atoms, 168 k-points): 11 s on 4 vCPUs (Intel Xeon)."]}}